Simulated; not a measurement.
{"formula": "CrMn2C", "space_group": "P2_1/m", "property": "plasma frequency and Fermi velocity", "method": {"name": "r²SCAN", "program": "The DFT code and BoltzTraP2 26.3.1", "known_error": "In our tests on 28 metals, its plasma frequencies missed the measured ones by 13% in the median and were mostly too high, most of all in the magnets Fe and FeSn, at 1.7 and 2.6 times the measured."}, "notes": ["BoltzTraP2 interpolated the bands from 356 irreducible k-points. The sums over the Fermi surface are at 300 K, without spin–orbit coupling. The plasma frequency is Drude's, unscreened. All electrons are taken to have one mean free path λ, which isn't calculated. Correlations that make electrons heavier are left out.", "These are the figures of the magnetic order that is given, and can change much with that order.", "The remaining notes are on the crystal's structure and ground state.", "r²SCAN puts the magnetic metals Cr, Fe and Co too low in energy beside many of their compounds, so one that has been made can seem unstable, most of all where that element is among its competing phases.", "r²SCAN can give a metal moments that are too large, or that the real one lacks, and can choose the wrong order."], "values": {"plasma_frequency_eV": 1.42, "rms_fermi_velocity_1e5_m_per_s": 1.65, "resistivity_times_mean_free_path_1e-16_ohm_m2": 43.6, "lowest_plasma_frequency_eV": 1.28, "highest_plasma_frequency_eV": 1.65, "resistivity_times_mean_free_path_along_best_axis_1e-16_ohm_m2": 32.9, "resistivity_times_mean_free_path_along_worst_axis_1e-16_ohm_m2": 53.6}, "structure": {"cell": {"a": 2.834, "b": 7.016, "c": 4.431, "beta": 107.44}, "sites": [["Cr", "2e", 0.0892, 0.25, 0.158], ["Mn", "4f", 0.3286, 0.065, 0.7218], ["C", "2e", 0.7225, 0.25, 0.5269]], "relaxed_in": "r²SCAN", "starting_structure": "a calculated one from the Alexandria database"}, "ground_state": {"method": "r²SCAN", "program": "dft", "energy_above_hull_meV_per_atom": 144, "magnetic_order": "antiferromagnetic"}, "notes_on_the_results": {"notes": ["The plasma frequency is 1.65 eV at 7° from c, 1.29 along b and 1.28 at 7° from the normal to the bc plane, with a root mean square of 1.42. On their own k-mesh, these sums have 0.30 states per eV and atom at the Fermi level.", "The resistivity times λ is 32.9 × 10⁻¹⁶ Ω m² at 8° from c, 50.5 along b and 53.6 at 8° from the normal to the bc plane, with a harmonic mean of 43.6.", "The remaining notes are on the crystal's structure and ground state.", "The crystal's relaxation began in space group Cmcm with 8 atoms in the primitive cell, and didn't keep that symmetry.", "Another structure of this formula, one from our own calculations in space group Pnma, lies 37 meV per atom below the crystal."]}, "run_times": {"this_property": ["r²SCAN single point with band energies, 3 runs (16 atoms, 540 k-points, spin-polarised): from 31 s (bands at 138 k-points) to 54 s (bands at 320 k-points) on 16 vCPUs (AMD EPYC), summing to 2.2 min.", "BoltzTraP2, band interpolation and Boltzmann transport, 2 runs (16 atoms, 14 bands): 4 s (138 irreducible k-points) and 4 s (356 irreducible k-points) on 4 vCPUs (Intel Xeon).", "Together these used 35 vCPU-minutes."]}}